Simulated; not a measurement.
{"material": "BiOBr on WSi₂N₄", "family": "stacked monolayers of unlike semiconductors", "design": {"first": "WSi2N4", "second": "BiOBr"}, "what": "The band offsets of one monolayer on another. The barrier for an electron is the second sheet's conduction edge less the first's, and for a hole the first's valence edge less the second's. Where a sheet's two faces are of different elements, the one named last faces the other sheet. A polar sheet's free structure may be given either way up. No sheet's stability was tested. Structures are Cartesian, in Å.", "method": "Each free sheet is relaxed in r²SCAN+rVV10 within its structure type, after a rough relaxation in PBEsol. Its band edges against the vacuum are HSE06's, with r²SCAN's shift by spin–orbit coupling. A slightly strained common cell, relaxed in r²SCAN+rVV10, adds the dipole that joining makes. It stands for a twisted or incommensurate stack, on which the spacing and binding depend. The sheets' mixing of states and screening of each other are left out, as are excitons, and an alloy is one ordered cell. All is in VASP, without spin polarisation.", "check_against_measurements": {"summary": "No barrier for electrons was scored against a measurement in this family. Five between dichalcogenides of Mo, W or Pt were missed by 0.07 eV on average (Baranowski 2017, Li 2021, Catanzaro 2023, Zhao 2024, Zhang 2025). The one that was found for another sheet, from MoS₂ into BN, is converted from two measurements for holes that disagree (Xing 2020, Huberich 2026), and the calculation is 1.3 eV under their mean. The barrier for holes failed its check, mostly through doubtful measurements that it missed by up to 2.8 eV, as from WSe₂ into SnS₂ (Zribi 2019). It was 0.4 to 0.5 eV too small into BN from three dichalcogenides (Ulstrup 2019, Sushko 2020, Magorrian 2022), and 0.4 too large from MoSe₂ into PbI₂ (Xiao 2020). From WS₂ into GaS it is 0.97 eV, against 0.58 for stoichiometric GaS and 0.92 for a sulphur-poor film (Lu 2021). The least change below is a guess from those misses. No binding energy was checked.", "properties": {"barrier for electrons": {"bar": "unchecked", "least_change_taken_as_resolved": "0.6 eV"}}, "failed": {"barrier for holes": "an error in a change of 1.12 eV, against a bar of 0.35 and 1.07 for predicting no change, mostly through three doubtful measurements among nine"}}, "first": {"name": "WSi2N4", "formula": "WSi2N4", "structure_type": "seven planes, like MoSi₂N₄", "edges_against_the_facing_vacuum_eV": {"r2SCAN": {"valence": -5.199, "conduction": -2.913}, "HSE06": {"valence": -5.583, "conduction": -2.824}, "HSE06_with_spin_orbit_shift": {"valence": -5.598, "conduction": -2.868}}, "edges_in_this_cell's_zone": ["Γ", "K"], "gap_eV": 2.73, "least_direct_gap_eV": 2.76, "vacuum_rise_from_far_to_facing_side_eV": 0.0, "before_relaxing": {"symbols": ["N", "Si", "N", "W", "N", "Si", "N"], "cell": [[2.9484, 0.0, 0.0], [-1.4742, 2.553389, 0.0], [0.0, 0.0, 21.318539]], "positions": [[1.4742, 0.85113, 7.0], [0.0, 1.70226, 7.643982], [0.0, 1.70226, 9.463982], [0.0, 0.0, 10.659269], [0.0, 1.70226, 11.854557], [0.0, 1.70226, 13.674557], [1.4742, 0.85113, 14.318539]]}, "relaxed": {"symbols": ["N", "Si", "N", "W", "N", "Si", "N"], "cell": [[2.895136, 0.0, 0.0], [-1.447568, 2.507261, 0.0], [0.0, 0.0, 20.969224]], "positions": [[1.447568, 0.835754, 7.0], [0.0, 1.671507, 7.492922], [0.0, 1.671507, 9.227917], [0.0, -0.0, 10.484612], [0.0, 1.671507, 11.741307], [0.0, 1.671507, 13.476302], [1.447568, 0.835754, 13.969224]]}}, "second": {"name": "BiOBr", "formula": "BiOBr", "structure_type": "square, like PbFCl", "edges_against_the_facing_vacuum_eV": {"r2SCAN": {"valence": -7.564, "conduction": -4.671}, "HSE06": {"valence": -7.965, "conduction": -4.554}, "HSE06_with_spin_orbit_shift": {"valence": -7.905, "conduction": -4.822}}, "edges_in_this_cell's_zone": ["0.43 Å⁻¹ from Γ", "Γ"], "gap_eV": 3.083, "least_direct_gap_eV": 3.576, "vacuum_rise_from_far_to_facing_side_eV": 0.0, "before_relaxing": {"symbols": ["Br", "Bi", "O", "O", "Bi", "Br"], "cell": [[3.876, 0.0, 0.0], [0.0, 3.876, 0.0], [0.0, 0.0, 19.5568]], "positions": [[0.0, 1.938, 7.0], [1.938, 0.0, 8.57], [0.0, 0.0, 9.7784], [1.938, 1.938, 9.7784], [0.0, 1.938, 10.9868], [1.938, 0.0, 12.5568]]}, "relaxed": {"symbols": ["Br", "Bi", "O", "O", "Bi", "Br"], "cell": [[3.898325, 0.0, 0.0], [0.0, 3.898325, 0.0], [0.0, 0.0, 19.696938]], "positions": [[0.0, 1.949162, 7.0], [1.949162, 0.0, 8.593389], [0.0, 0.0, 9.848469], [1.949162, 1.949162, 9.848469], [0.0, 1.949162, 11.103549], [1.949162, 0.0, 12.696938]]}}, "alignment": "type II, with electrons in BiOBr and holes in WSi₂N₄, 0.80 eV apart", "barriers_from_first_into_second_eV": {"electron": -1.927, "hole": 2.28}, "stack": {"principal_strains": [[0.0298, -0.0056], [0.0057, -0.0274]], "spacing_A": 3.386, "rigid_binding_meV_per_A2": 15.81, "rise_of_second_sheet_by_the_dipole_eV": 0.027, "before_relaxing": {"symbols": ["N", "Si", "N", "W", "N", "Si", "N", "N", "Si", "N", "W", "N", "Si", "N", "N", "Si", "N", "W", "N", "Si", "N", "N", "Si", "N", "W", "N", "Si", "N", "N", "Si", "N", "W", "N", "Si", "N", "N", "Si", "N", "W", "N", "Si", "N", "N", "Si", "N", "W", "N", "Si", "N", "N", "Si", "N", "W", "N", "Si", "N", "N", "Si", "N", "W", "N", "Si", "N", "N", "Si", "N", "W", "N", "Si", "N", "N", "Si", "N", "W", "N", "Si", "N", "N", "Si", "N", "W", "N", "Si", "N", "Br", "Bi", "O", "O", "Bi", "Br", "Br", "Bi", "O", "O", "Bi", "Br", "Br", "Bi", "O", "O", "Bi", "Br", "Br", "Bi", "O", "O", "Bi", "Br", "Br", "Bi", "O", "O", "Bi", "Br", "Br", "Bi", "O", "O", "Bi", "Br"], "cell": [[8.701178, 0.0, 0.0], [-3.191482, 10.251047, 0.0], [0.0, 0.0, 29.834162]], "positions": [[2.706333, 6.834031, 7.0], [4.180787, 5.979778, 7.492922], [4.180787, 5.979778, 9.227917], [4.132272, 7.688285, 10.484612], [4.180787, 5.979778, 11.741307], [4.180787, 5.979778, 13.476302], [2.706333, 6.834031, 13.969224], [4.229302, 4.271269, 7.0], [5.703756, 3.417016, 7.492922], [5.703756, 3.417016, 9.227917], [5.655241, 5.125523, 10.484612], [5.703756, 3.417016, 11.741307], [5.703756, 3.417016, 13.476302], [4.229302, 4.271269, 13.969224], [5.75227, 1.708507, 7.0], [7.226724, 0.854254, 7.492922], [7.226724, 0.854254, 9.227917], [7.178209, 2.562762, 10.484612], [7.226724, 0.854254, 11.741307], [7.226724, 0.854254, 13.476302], [5.75227, 1.708507, 13.969224], [-0.19406, 6.834031, 7.0], [1.280394, 5.979778, 7.492922], [1.280394, 5.979778, 9.227917], [1.231879, 7.688285, 10.484612], [1.280394, 5.979778, 11.741307], [1.280394, 5.979778, 13.476302], [-0.19406, 6.834031, 13.969224], [1.328909, 4.271269, 7.0], [2.803363, 3.417016, 7.492922], [2.803363, 3.417016, 9.227917], [2.754848, 5.125523, 10.484612], [2.803363, 3.417016, 11.741307], [2.803363, 3.417016, 13.476302], [1.328909, 4.271269, 13.969224], [2.851878, 1.708507, 7.0], [4.326332, 0.854254, 7.492922], [4.326332, 0.854254, 9.227917], [4.277817, 2.562762, 10.484612], [4.326332, 0.854254, 11.741307], [4.326332, 0.854254, 13.476302], [2.851878, 1.708507, 13.969224], [1.183364, 9.396793, 7.0], [2.657818, 8.542539, 7.492922], [2.657818, 8.542539, 9.227917], [5.800785, 0.0, 10.484612], [2.657818, 8.542539, 11.741307], [2.657818, 8.542539, 13.476302], [1.183364, 9.396793, 13.969224], [5.606726, 6.834031, 7.0], [-1.619999, 5.979778, 7.492922], [-1.619999, 5.979778, 9.227917], [-1.668514, 7.688285, 10.484612], [-1.619999, 5.979778, 11.741307], [-1.619999, 5.979778, 13.476302], [5.606726, 6.834031, 13.969224], [7.129694, 4.271269, 7.0], [-0.09703, 3.417016, 7.492922], [-0.09703, 3.417016, 9.227917], [-0.145545, 5.125523, 10.484612], [-0.09703, 3.417016, 11.741307], [-0.09703, 3.417016, 13.476302], [7.129694, 4.271269, 13.969224], [-0.048515, 1.708507, 7.0], [1.425939, 0.854254, 7.492922], [1.425939, 0.854254, 9.227917], [1.377424, 2.562762, 10.484612], [1.425939, 0.854254, 11.741307], [1.425939, 0.854254, 13.476302], [-0.048515, 1.708507, 13.969224], [-1.717029, 9.396793, 7.0], [-0.242575, 8.542539, 7.492922], [-0.242575, 8.542539, 9.227917], [2.900393, 0.0, 10.484612], [-0.242575, 8.542539, 11.741307], [-0.242575, 8.542539, 13.476302], [-1.717029, 9.396793, 13.969224], [4.083757, 9.396793, 7.0], [5.558211, 8.542539, 7.492922], [5.558211, 8.542539, 9.227917], [0.0, 0.0, 10.484612], [5.558211, 8.542539, 11.741307], [5.558211, 8.542539, 13.476302], [4.083757, 9.396793, 13.969224], [2.266977, 7.858285, 22.834162], [-0.367458, 7.004032, 21.240773], [0.550824, 8.712539, 19.985693], [1.348694, 6.149778, 19.985693], [2.266977, 7.858285, 18.730613], [-0.367458, 7.004032, 17.137224], [5.699283, 6.149777, 22.834162], [3.064848, 5.295524, 21.240773], [3.983131, 7.004031, 19.985693], [4.781001, 4.44127, 19.985693], [5.699283, 6.149777, 18.730613], [3.064848, 5.295524, 17.137224], [0.430412, 4.44127, 22.834162], [6.497155, 3.587016, 21.240773], [-1.285741, 5.295523, 19.985693], [-0.487871, 2.732762, 19.985693], [0.430412, 4.44127, 18.730613], [6.497155, 3.587016, 17.137224], [3.862718, 2.732762, 22.834162], [1.228283, 1.878508, 21.240773], [2.146565, 3.587016, 19.985693], [2.944436, 1.024255, 19.985693], [3.862718, 2.732762, 18.730613], [1.228283, 1.878508, 17.137224], [7.295024, 1.024254, 22.834162], [4.660589, 0.17, 21.240773], [5.578872, 1.878508, 19.985693], [3.18526, 9.566794, 19.985693], [7.295024, 1.024254, 18.730613], [4.660589, 0.17, 17.137224], [-1.16533, 9.566793, 22.834162], [4.901413, 8.712539, 21.240773], [0.31, 0.17, 19.985693], [-2.083612, 7.858286, 19.985693], [-1.16533, 9.566793, 18.730613], [4.901413, 8.712539, 17.137224]]}, "relaxed": {"symbols": ["N", "Si", "N", "W", "N", "Si", "N", "N", "Si", "N", "W", "N", "Si", "N", "N", "Si", "N", "W", "N", "Si", "N", "N", "Si", "N", "W", "N", "Si", "N", "N", "Si", "N", "W", "N", "Si", "N", "N", "Si", "N", "W", "N", "Si", "N", "N", "Si", "N", "W", "N", "Si", "N", "N", "Si", "N", "W", "N", "Si", "N", "N", "Si", "N", "W", "N", "Si", "N", "N", "Si", "N", "W", "N", "Si", "N", "N", "Si", "N", "W", "N", "Si", "N", "N", "Si", "N", "W", "N", "Si", "N", "Br", "Bi", "O", "O", "Bi", "Br", "Br", "Bi", "O", "O", "Bi", "Br", "Br", "Bi", "O", "O", "Bi", "Br", "Br", "Bi", "O", "O", "Bi", "Br", "Br", "Bi", "O", "O", "Bi", "Br", "Br", "Bi", "O", "O", "Bi", "Br"], "cell": [[8.701178, 0.0, 0.0], [-3.191482, 10.251047, 0.0], [0.0, 0.0, 30.065528]], "positions": [[2.723938, 6.846266, 7.0], [4.184739, 5.982352, 7.479263], [4.168988, 5.971456, 9.216181], [4.114209, 7.675343, 10.462065], [4.168875, 5.972027, 11.709591], [4.183635, 5.982335, 13.446404], [2.722459, 6.84877, 13.921155], [4.246792, 4.283612, 7.000363], [5.707716, 3.419547, 7.479129], [5.691578, 3.408398, 9.215951], [5.636174, 5.112333, 10.461041], [5.691883, 3.408538, 11.707208], [5.707476, 3.41978, 13.443306], [4.247105, 4.282775, 13.920873], [5.769758, 1.720762, 7.000384], [7.230752, 0.856775, 7.478943], [7.215103, 0.845644, 9.215586], [7.159785, 2.550182, 10.460594], [7.213625, 0.847273, 11.704728], [7.228108, 0.857587, 13.43916], [5.769331, 1.721322, 13.921018], [-0.176494, 6.846321, 7.000296], [1.284406, 5.982268, 7.478842], [1.268857, 5.970984, 9.215635], [1.213106, 7.67508, 10.460214], [1.270373, 5.970237, 11.705893], [1.284009, 5.982125, 13.440781], [-0.176722, 6.845966, 13.904494], [1.346543, 4.283506, 7.00006], [2.807331, 3.419545, 7.479383], [2.791693, 3.408353, 9.216303], [2.736842, 5.112446, 10.461516], [2.790586, 3.409425, 11.708757], [2.806311, 3.419513, 13.445074], [1.344807, 4.284102, 13.925088], [2.869306, 1.720782, 7.000395], [4.33028, 0.856817, 7.479152], [4.314254, 0.846079, 9.215926], [4.259293, 2.549819, 10.46211], [4.314684, 0.846292, 11.707822], [4.329402, 0.856335, 13.444332], [2.869763, 1.72122, 13.922098], [1.200941, 9.409145, 7.000255], [2.661827, 8.545021, 7.478886], [2.646187, 8.533707, 9.215547], [5.781969, -0.012868, 10.460309], [2.645538, 8.534007, 11.70453], [2.659832, 8.545532, 13.438668], [1.198958, 9.406687, 13.913662], [5.62418, 6.846437, 7.000198], [-1.616049, 5.982279, 7.478923], [-1.632258, 5.971182, 9.215537], [-1.687566, 7.675731, 10.460397], [-1.633995, 5.972783, 11.704083], [-1.617053, 5.982527, 13.438011], [5.624353, 6.84514, 13.927024], [7.147234, 4.283478, 7.000245], [-0.093004, 3.419524, 7.478907], [-0.108459, 3.408448, 9.215698], [-0.163896, 5.112629, 10.460486], [-0.107856, 3.40907, 11.706087], [-0.094129, 3.41977, 13.441357], [7.148343, 4.286128, 13.912322], [-0.030891, 1.720758, 7.000196], [1.42988, 0.856787, 7.479395], [1.41396, 0.845694, 9.216359], [1.359162, 2.549553, 10.461844], [1.414213, 0.845567, 11.709356], [1.428353, 0.857232, 13.44634], [-0.034716, 1.72123, 13.91714], [-1.69966, 9.409112, 7.000226], [-0.238613, 8.545107, 7.478926], [-0.254671, 8.534367, 9.215545], [2.881788, -0.012337, 10.461411], [-0.256351, 8.536127, 11.704644], [-0.240343, 8.544639, 13.439111], [-1.699463, 9.409327, 13.928089], [4.101358, 9.409052, 7.000193], [5.562127, 8.545108, 7.479297], [5.546142, 8.534288, 9.216239], [-0.018383, -0.013102, 10.462423], [5.547277, 8.53373, 11.710411], [5.560426, 8.545519, 13.447981], [4.097531, 9.411442, 13.914062], [2.266845, 7.85834, 23.064749], [-0.367703, 7.003975, 21.453227], [0.551279, 8.713689, 20.192225], [1.34892, 6.150993, 20.173589], [2.267588, 7.856717, 18.91408], [-0.369317, 7.006639, 17.313159], [5.69965, 6.14937, 23.065074], [3.066224, 5.294121, 21.453335], [3.984034, 7.002604, 20.191329], [4.781797, 4.439968, 20.174807], [5.699724, 6.150678, 18.912163], [3.065018, 5.295587, 17.300172], [0.431314, 4.441242, 23.065374], [6.497579, 3.58726, 21.452488], [-1.284858, 5.294111, 20.191822], [-0.486899, 2.732071, 20.17279], [0.43242, 4.440882, 18.914265], [6.492905, 3.580937, 17.305006], [3.862502, 2.732916, 23.065381], [1.228776, 1.877976, 21.453243], [2.145839, 3.588577, 20.192447], [2.943975, 1.025353, 20.174173], [3.863933, 2.731733, 18.910785], [1.231744, 1.879487, 17.302231], [7.29547, 1.023602, 23.06502], [4.661011, 0.169587, 21.452719], [5.580887, 1.87668, 20.19257], [3.186218, 9.565019, 20.17338], [7.294943, 1.025124, 18.912177], [4.662086, 0.176568, 17.302369], [-1.16455, 9.566496, 23.065528], [4.902163, 8.713114, 21.452967], [0.310385, 0.169061, 20.191858], [-2.083283, 7.85764, 20.174416], [-1.165604, 9.56678, 18.912633], [4.906434, 8.707891, 17.304608]]}}, "run_times": ["r²SCAN+rVV10 relaxation of a free sheet in VASP, on 11×11 k-points (7 atoms): 219 s on 16 vCPUs (AMD EPYC).", "r²SCAN and HSE06 bands of a free sheet in VASP, on 18×18 k-points (7 atoms): 476 s on 16 vCPUs (Intel Xeon).", "r²SCAN bands of a free sheet with spin–orbit coupling in VASP, on 36×36 k-points (7 atoms): 925 s on 16 vCPUs (AMD EPYC).", "r²SCAN+rVV10 relaxation of a free sheet in VASP, on 8×8 k-points (6 atoms): 520 s on 16 vCPUs (AMD EPYC).", "r²SCAN and HSE06 bands of a free sheet in VASP, on 12×12 k-points (6 atoms): 623 s on 16 vCPUs (Intel Xeon).", "r²SCAN bands of a free sheet with spin–orbit coupling in VASP, on 24×24 k-points (6 atoms): 733 s on 16 vCPUs (AMD EPYC).", "r²SCAN+rVV10 search for the stack's spacing in VASP, on 3×2 k-points (120 atoms): 1,626 s on 60 vCPUs (AMD EPYC).", "r²SCAN+rVV10 relaxation of the stack in VASP, on 3×2 k-points (120 atoms): 2,972 s on 60 vCPUs (AMD EPYC).", "r²SCAN+rVV10 energy and dipole of the stack in VASP, on 3×2 k-points (120 atoms): 1,512 s on 60 vCPUs (Intel Xeon).", "r²SCAN+rVV10 energy and dipole of the stack's lower sheet in VASP, on 3×2 k-points (84 atoms): 575 s on 60 vCPUs (AMD EPYC).", "r²SCAN+rVV10 energy and dipole of the stack's upper sheet in VASP, on 3×2 k-points (36 atoms): 3,477 s on 60 vCPUs (Intel Xeon)."]}